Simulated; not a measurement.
{"formula": "InV2O5", "space_group": "Cmcm", "property": "relaxed structure and formation energy", "method": {"name": "r²SCAN", "program": "dft", "known_error": "On oxides and halides in our tests, it missed measured formation enthalpies by 0.07 eV per atom and volumes by 1% on average. Its competing phases and elements may have used any of our builds. Put on one zero, their energies agreed within 0.13 meV per atom in nine of ten, but about one magnetic run in fifty ended in another state."}, "notes": ["A learned potential took the relaxation's first steps, and DFT finished it. No distortion of lower symmetry was looked for, except any that an order of spins or orbitals brings, so the crystal may be unstable against one.", "The hull is built from a list of measured and predicted phases of these elements, in the same method. Most of those were relaxed by a learned potential and then loosely by DFT, which in a few left the potential's cell as it was.", "In our tests the cohesive energies of 22 transition metals missed by 0.4 eV per atom on average, and a compound carries its elements' errors in proportion.", "The states at the Fermi level are averaged over about 0.1 eV.", "A label such as O1 counts that element's sites, in the structure's order.", "The formation energy is relative to tetragonal In, bcc V and O₂ molecules.", "Our list of phases has no other structure of this formula, so none was compared.", "Without a U, r²SCAN can turn an insulating oxide or halide with moments into a metal.", "r²SCAN can give a metal moments that are too large, or that the real one lacks, and can choose the wrong order."], "caution": "Some of these results are doubtful; see the notes after them.", "structure": {"cell": {"a": 3.652, "b": 9.983, "c": 10.599}, "sites": [["In", "4c", 0, 0.188, 0.25], ["V", "8f", 0, 0.1319, 0.5579], ["O", "4c", 0, 0.7875, 0.25], ["O", "8f", 0, 0.0453, 0.107], ["O", "8f", 0, 0.3167, 0.0582]], "relaxed_in": "r²SCAN", "before_relaxation": {"source": "a calculated one from the Alexandria database", "space_group": "Cmcm", "cell": {"a": 3.853, "b": 10.064, "c": 10.542}, "sites": [["In", "4c", 0, 0.1871, 0.25], ["V", "8f", 0, 0.1386, 0.561], ["O", "4c", 0, 0.7814, 0.25], ["O", "8f", 0, 0.0387, 0.1072], ["O", "8f", 0, 0.3034, 0.0619]]}}, "values": {"formation_energy_eV_per_atom": -2.358, "energy_above_hull_meV_per_atom": 59, "cohesive_energy_eV_per_atom": 5.6, "band_gap_eV": 0.0, "states_at_fermi_level_per_eV_per_atom": 0.2, "unenhanced_sommerfeld_coefficient_mJ_per_K2_per_mol_of_atoms": 0.48, "density_g_per_cm3": 5.1, "volume_Å3_per_atom": 12.07, "magnetic_order": "ferromagnetic", "kind_of_order_is_decided_in_this_method": false, "net_moment_μB_per_formula_unit": 3.0, "dimensions_of_bonding": 3, "is_polar": false, "nearest_neighbours_Å": {"V–O": 1.84, "In–O": 2.08}, "neighbours": {"In": "6 O (4 at 2.08 and 2 at 2.40 Å)", "V": "6 O (4 at 1.84 to 1.95 and 2 at 2.19 to 2.22 Å) [VO₆ octahedron, uneven bonds, angles 77 to 105°]", "O1": "2 In at 2.08 Å and 2 V at 2.19 Å", "O2": "2 V at 1.84 and 1.95 Å and 1 In at 2.08 Å", "O3": "3 V (2 at 1.90 and 1 at 2.22 Å, the nearest two 149° apart) and 1 In at 2.40 Å"}, "shortest_distances_of_other_pairs_Å": {"V–V": 2.91, "In–V": 3.27, "In–In": 3.65}, "lowest_mixture_of_other_formulas": [{"formula": "V4O7", "space_group": "P-1", "share_of_atoms": 0.688, "formation_energy_eV_per_atom": -2.674, "structure_is_from": "the Materials Project"}, {"formula": "In2O3", "space_group": "Ia-3", "share_of_atoms": 0.312, "formation_energy_eV_per_atom": -1.851, "structure_is_from": "the Materials Project"}], "energy_above_that_mixture_meV_per_atom": 59}, "notes_on_the_results": {"notes": ["Through its 6 O, In shares edges with 6 V, and corners with 2 In (In–O–In 123°) and 2 V. Through its 6 O, V shares edges with 3 In and 3 V, and corners with 1 In and 3 V (V–O–V 137 to 149°).", "The magnetic order is undecided, since the lowest states are too close to rank with confidence.", "Its electrons could fill whole bands, but these overlap the next by at least 0.79 eV."]}, "run_times": {"relaxation_and_ground_state": ["The learned potential PET-OMat, first guess at the structure, which DFT may not use (16 atoms): 13 s on 4 vCPUs (AMD EPYC).", "r²SCAN single point, 3 runs (16 atoms, spin-polarised): from 25 s (48 k-points) to 43 s (480 k-points) on 4 vCPUs, summing to 1.7 min.", "r²SCAN single point, 2 runs (32 atoms, 240 k-points, spin-polarised): 45 to 49 s each on 16 vCPUs.", "r²SCAN relaxation (16 atoms, 192 k-points, spin-polarised, 7 steps): 72 s on 4 vCPUs (Intel Xeon 6975P-C).", "r²SCAN relaxation, 2 runs (32 atoms, 48 k-points, spin-polarised, 7 steps): 4 to 5 s each on one H100 GPU.", "r²SCAN single point, 17 runs (light settings): from 7 s (16 atoms, 180 k-points) to 2.2 min (32 atoms, 96 k-points, spin-polarised) on 4 vCPUs, summing to 11 min.", "r²SCAN single point, 2 runs (spin-polarised): 33 s (16 atoms, 450 k-points) and 53 s (64 atoms, 120 k-points) on 16 vCPUs (AMD EPYC).", "r²SCAN relaxation (64 atoms, 24 k-points, spin-polarised, 7 steps): 31 s on 16 vCPUs (Intel Xeon 6975P-C).", "r²SCAN relaxation (16 atoms, 192 k-points, spin-polarised, 5 steps): 2.1 min on 4 vCPUs (Intel Xeon 6975P-C).", "r²SCAN single point with band energies, 2 runs (16 atoms, 480 k-points, spin-polarised): 2.2 min (bands at 223 k-points) and 2.5 min (bands at 21 k-points) on 4 vCPUs.", "Together these used 2.3 vCPU-hours and 9 s of an H100."]}}